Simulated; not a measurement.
{"formula": "Y7Pd2S2", "space_group": "Imm2", "property": "electric field gradients and quadrupole couplings", "method": {"name": "r²SCAN", "program": "dft", "known_error": "In our tests on 74 crystals, none a known magnet or with a U, 83 quadrupole couplings lay typically 10% from the measured ones, but small ones can be far off, and in four salts with nearly degenerate d orbitals Fe's Mössbauer splittings were mostly 1.6 to 3 times too large."}, "notes": ["The gradients are for atoms at rest. Vzz is the tensor's principal value of largest size. A coupling is the size of eQVzz/h, for the isotope's tabulated quadrupole moment Q (Stone, IAEA, INDC(NDS)-0833, 2021). A site's number counts its element's sites in the structure's order.", "The gradients are those of the magnetic state, whose order, uneven filling of the orbitals or slight distortion can give a site a gradient or an asymmetry that the structure's symmetry forbids. Where it makes a site's atoms differ, the largest is given. An NQR line leaves out the hyperfine field of that order, which would split it."], "caution": "Some of these results are doubtful; see the notes after them.", "values": {"sites": {"Y1": {"Vzz_1e21_V_per_m2": 7.05, "asymmetry": 0.16}, "Y2": {"Vzz_1e21_V_per_m2": 3.09, "asymmetry": 0.98}, "Y3": {"Vzz_1e21_V_per_m2": 6.73, "asymmetry": 0.18}, "Y4": {"Vzz_1e21_V_per_m2": 1.16, "asymmetry": 0.31}, "Pd": {"Vzz_1e21_V_per_m2": null}, "S1": {"Vzz_1e21_V_per_m2": 1.9, "asymmetry": 0.7, "Vzz_axis": "along c", "isotope": "33S", "quadrupole_coupling_size_MHz": 3.18, "highest_NQR_line_MHz": 1.72}, "S2": {"Vzz_1e21_V_per_m2": -0.66, "asymmetry": 0.94, "Vzz_axis": "along c", "isotope": "33S", "quadrupole_coupling_size_MHz": 1.1, "highest_NQR_line_MHz": 0.627}}}, "structure": {"cell": {"a": 3.839, "b": 15.088, "c": 9.399}, "sites": [["Y", "2a", 0, 0, 0], ["Y", "4d", 0, 0.1168, 0.3836], ["Y", "4d", 0, 0.3155, 0.5952], ["Y", "4d", 0, 0.3723, 0.2299], ["Pd", "4d", 0, 0.2388, 0.8925], ["S", "2a", 0, 0, 0.6245], ["S", "2b", 0, 0.5, 0.7352]], "relaxed_in": "r²SCAN", "starting_structure": "a calculated one from the Open Quantum Materials Database"}, "ground_state": {"method": "r²SCAN", "program": "dft", "energy_above_hull_meV_per_atom": 79, "magnetic_order": "ferromagnetic", "kind_of_order_is_decided_in_this_method": false}, "notes_on_the_results": {"notes": ["In 10²¹ V/m², Vzz comes out as −9.74 (asymmetry 0.98) at Pd. That isn't given as a value, since it's what is left of large parts that cancel, on which our codes have disagreed.", "By Löwdin's projections, S1's p orbital along the axis of Vzz holds 1.58 electrons, and the two across it 1.61 each on average; S2's p orbital along the axis of Vzz holds 1.60 electrons, and the two across it 1.58 each on average. These counts move charge from anions to cations, so they compare only between sites with like neighbours, and to about 0.03 electron. In our tests an imbalance of under 0.2 electron followed the gradient poorly.", "At Y1, Y2, Y3 and Y4, a coarser mesh of k-points may change the gradient by up to a quarter, or by 0.04 × 10²¹ V/m² where it is small.", "Where the asymmetry is near 1, Vzz's sign and axis say little.", "The remaining notes are on the crystal's structure and ground state.", "The magnetic order is undecided, since a rougher run with opposed spins, which are slight within the atomic spheres, ended near or below parallel spins and wasn't followed up. DFT often gives a metal weak moments that the real one lacks, so this one's may not be real."]}, "run_times": {"this_property": ["r²SCAN single point with electric field gradients, 2 runs (11 atoms, spin-polarised): 60 s (320 k-points) and 1.8 min (864 k-points) on 16 vCPUs (AMD EPYC).", "r²SCAN single point (11 atoms, 320 k-points, spin-polarised): 70 s on 16 vCPUs (AMD EPYC).", "Together these used 63 vCPU-minutes."]}}